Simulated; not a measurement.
{"film": "amorphous In–Ga–Zn oxide (In:Ga:Zn = 3:2:1)", "defect": "one added H", "method": "Plane-wave PAW DFT in VASP 6.6.1, with the potentials In_d, Ga_d_GW, Zn, O and H, at 450 eV, in a periodic amorphous cell of about 72 metal atoms, made self-consistent at the one k-point (¼, ¼, ¼). Each run begins with a rough one in PBEsol, which in a charged cell gives a BRMIX warning, as it starts from neutral atoms. Every run is a single point at a structure that r²SCAN relaxed in our DFT code, in a cell that a learned potential had quenched. A defect's structure is a minimum from a search about one site. It needn't be the lowest there, nor its charge the stable one. The cell has one defect for about 100 O, and a uniform background cancels any charge. Its O are matched to the perfect film's by the least movement, which also names any vacant site, and a distance from the defect is from the nearest of that site and its H. r²SCAN and LAK are meta-GGAs, and HSE06 is a screened hybrid. A shift is a core electron's binding energy, as XPS sees it, less its element's mean in the perfect cell. An initial-state shift has no hole, and is that of the depth of r²SCAN's 1s level, for the metals too. A shift with the hole comes from the cost in total energy of taking an electron from one atom's O 1s, In 3d, Ga 2p or Zn 2p shell and out of the cell, while the valence electrons relax, without spin, and the atoms and the other core electrons are held. That cost less the 1s level's depth is set against its mean over eight O, or two atoms of that metal, drawn at random from the perfect cell, and the difference is added to the initial-state shift. A defect's cell is aligned with the perfect one on the levels of the half of the atoms that lie furthest from the defect. The atoms described are any hydroxyl's O, the nearest metal to any H on metal and, where electrons are trapped, the nearby metal or pair of metals whose spheres gain most s electrons in r²SCAN. Beside an H, those must also match the metals that hold the electrons in our DFT code. If that leaves no O or no metal, the most changed one is added, which is that within 4 Å whose 1s level the defect moves most, up or down. In, Ga and Zn count as bonded to O within 2.65, 2.35 and 2.5 Å, and to H within 2.45, 2.2 and 2.25, and H to O within 1.3.", "film's_making": "The film is modelled by 8 cubic, periodic and stoichiometric cells of 174 atoms, with no surface and no hydrogen of their own. A learned potential cooled each from a melt, at 10 K/ps from 1,900 to 700 K, at no pressure. r²SCAN relaxed the cells to zero pressure, though a cube keeps a shear stress of about 1 GPa, and aged them: it put a vacancy (neutral, and +2) or a proton at each O, or a hydride beside each metal atom, relaxed, undid that and relaxed again, and kept any form that was over 0.04 eV lower with no O–O or metal–metal bond. A wider search can still find lower ones. A sputtered or ALD film isn't made so, and its structure may differ.", "known_errors": "An initial-state shift can have the wrong sign beside a defect: in our first 450 or so defects, r²SCAN's hole added 0.4 to 1.0 eV at a hydroxyl, and took 0.3 to 1.0 eV from a metal with trapped electrons, 0.2 ± 0.1 from a hydride's metal and 0.1 ± 0.2 from an O beside a vacancy. Beside a charged defect that was alone, with no free carriers, the shifts would be roughly 0.2 eV higher for each positive charge and lower for each negative one, which can be 100% of them, and that isn't added. The few drawn atoms leave the zero of the shifts with a hole unsure by about 0.04 eV, or 8% of a shift of 0.5 eV. In five defects' cells, a cutoff of 600 eV or four k-points moved r²SCAN's shifts by at most 0.01 eV, or 2% of their mean size. Between gases, such shifts were within about 5% of those of PySCF with all electrons, though each metal had only two or three gases. No larger cell was tried, and no second code has repeated a film.", "lab_check": "Against hydroxyls' measured O 1s shifts in eight crystalline hydroxides and oxyhydroxides, r²SCAN's were 14% (0.16 eV) off on average, mostly too small, which passes our bar of 25%. LAK's and HSE06's were 12% off. In amorphous InGaZnO₄, ZnGa₂O₄ and ZnAl₂O₄, seven separations of O 1s from a metal's line, less the same in that metal's own oxide, were 92% (0.23 eV) off in r²SCAN, which misses that bar, though the sources themselves scatter by 0.1 to 0.3 eV. The shifts of metal–metal bonds in GaSe and InSe had the right sign and were 33% too small, but are too few for a test. No shift at a vacancy or a hydride was checked.", "series": "XPS shifts: added H atoms in amorphous In–Ga–Zn oxide (In:Ga:Zn = 3:2:1)", "cell": {"name": "cell 6, site 118", "atoms_with_no_defect": "In36 Ga24 Zn12 O102", "side_Å": 13.09, "film's_density_g/cm³": 6.15}, "charge": "−1", "hydrogen_is": "H on metal", "atoms_within_4_Å_of_the_defect_or_described_below,_by_their_numbers_in_this_cell,_xyz_in_Å": "H 174: 0.00 0.00 0.00; Zn 62: -0.62 0.77 1.31; In 32: -0.20 -0.76 -1.69; O 92: -0.19 -0.99 2.35; O 118: -0.23 2.36 -1.07; O 99: 1.75 0.26 -1.93; O 120: -0.17 -2.58 -0.52; In 14: 1.80 -1.31 1.74; O 157: -2.53 0.68 1.37; O 134: 0.36 2.29 1.92; Ga 54: 1.44 2.08 -1.73; O 100: -2.61 -1.14 -1.37; O 146: 2.73 -1.87 -0.02; O 79: -1.04 0.60 -3.13; In 31: -1.03 -2.95 1.42; Zn 60: 0.45 3.48 0.41; O 109: 2.73 0.48 2.37; In 21: -3.71 0.42 -0.26; Zn 69: -1.73 2.61 -2.25; O 113: 2.26 3.15 -0.43; Ga 39: 1.96 2.09 2.73; In 28: 3.41 -1.00 -1.83", "about_this_form": ["This form came from a search for H on metal, which usually isn't the lowest at this charge: in r²SCAN a hydroxyl beside a metal–metal bond is often lower.", "The film doesn't go back once this defect is undone, so its changes include a lasting rearrangement."], "atoms": [{"line": "O 1s of atom 92", "is": "the most changed O within 4 Å", "neighbours_(and_how_many_O_each_metal_has)": "Zn at 2.09 Å (3 O), In at 2.11 Å (5 O), In at 2.11 Å (5 O), In at 2.33 Å (6 O)", "from_the_defect_Å": 2.56, "in_the_perfect_film": "Zn at 1.90 Å (4 O), In at 2.08 Å (5 O), In at 2.10 Å (6 O)", "moved_from_there_Å": 2.02, "initial-state_shift_in_r²SCAN_eV": 0.37, "of_which_the_change_from_the_perfect_film_eV": 1.18, "shift_with_the_hole_eV": {"r²SCAN": 0.11, "LAK": 0.1, "HSE06": 0.13}}, {"line": "Zn 2p of atom 62", "is": "the nearest metal to an H on metal", "neighbours": "O at 1.91, 1.91 and 2.09 Å; H at 1.64 Å; nearest metal Zn at 3.05 Å", "from_the_defect_Å": 1.64, "in_the_perfect_film": "O at 1.90, 1.94, 1.95 and 2.09 Å; nearest metal Zn at 2.79 Å", "moved_from_there_Å": 0.74, "initial-state_shift_in_r²SCAN_eV": 0.39, "of_which_the_change_from_the_perfect_film_eV": 0.72, "shift_with_the_hole_eV": {"r²SCAN": -0.03, "LAK": -0.08, "HSE06": -0.03}}], "other_atoms_within_4_Å": {"columns": "the atom (and its neighbours), its distance from the defect in Å, its initial-state shift in r²SCAN, and the change in that from the perfect film, in eV", "rows": ["In 32 (5 O and 1 H, was 6 O) 1.86 0.16 0.14", "O 118 (GaZn2, was GaZn3) 2.61 -0.89 -0.57", "O 99 (In2Ga) 2.62 -0.12 0.05", "O 120 (In3) 2.64 -0.46 -0.09", "In 14 (5 O) 2.83 0.00 0.40", "O 157 (InGaZn) 2.95 0.08 0.09", "O 134 (GaZn2) 3.01 -0.20 0.07", "Ga 54 (4 O) 3.06 -0.26 -0.21", "O 100 (In3Ga) 3.17 0.36 -0.05", "O 146 (In3Zn) 3.31 -0.23 0.02", "O 79 (In3Zn) 3.35 -0.29 -0.07", "In 31 (6 O, was 5 O) 3.43 0.19 0.00", "Zn 60 (4 O, was 5 O) 3.54 -0.50 -0.19", "O 109 (In2Ga) 3.64 0.01 -0.04", "In 21 (5 O) 3.74 -0.01 0.04", "Zn 69 (5 O) 3.85 -0.61 -0.12", "O 113 (Ga2Zn) 3.91 0.10 -0.18", "Ga 39 (4 O) 3.96 -0.26 -0.23", "In 28 (5 O) 4.00 -0.34 -0.04"]}, "initial-state_shifts_in_r²SCAN_of_the_cell's_102_O": {"mean_change_from_the_perfect_film_of_the_11_within_4_Å_eV": 0.04, "greatest_eV": {"here": 0.69, "at_the_same_sites_in_the_perfect_film": 0.77}, "number_over_+0.8_eV": {"here": 0, "at_the_same_sites_in_the_perfect_film": 0}}, "rough_addition_to_the_shifts_beside_the_defect_if_it_were_alone,_with_no_background_or_free_carriers,_as_a_point_charge_in_the_film's_calculated_static_permittivity_eV": -0.18, "mean_seconds_for_one_hole_on_16_vCPUs,_with_the_last_two_starting_from_r²SCAN's_orbitals": {"the start in PBEsol": 228, "r²SCAN": 354, "LAK": 514, "HSE06": 2462}, "run_times": ["r²SCAN ground state, with core levels and field gradients, in VASP, 2 runs (174 to 175 atoms): 574 to 874 s each on 16 vCPUs (AMD EPYC, Intel Xeon).", "single points with a core hole in r²SCAN, then LAK, then HSE06, in VASP, 2 runs (175 atoms): 3,018 to 4,103 s each on 16 vCPUs (AMD EPYC).", "LAK ground state, with core levels and field gradients, in VASP (175 atoms): 1,438 s on 16 vCPUs (AMD EPYC).", "HSE06 ground state, with core levels and field gradients, in VASP (175 atoms): 2,409 s on 16 vCPUs (AMD EPYC)."]}